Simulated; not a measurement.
{"formula": "Tl2Sc2NpS6", "space_group": "C2/m", "property": "refractive index and optical absorption", "method": {"name": "r²SCAN+rVV10 by independent particles, moved to HSE06's gap, without excitons, local fields, phonons or spin–orbit coupling", "program": "dft", "known_error": "We have no test on magnets, and in our tests on 54 other crystals with direct gaps over 1.2 eV, it missed the refractive index measured below the gap by 3% on average."}, "notes": ["In a magnet one shift for all transitions is crude, and those within an ion's own shell, which colour many such crystals, are missing. With Tl and Np, spin–orbit coupling could lower the edge by anything from almost nothing to about 1.2 eV, and no value from this spectrum is corrected for that. If p, d or f levels of Tl and Np form a band edge, spin–orbit coupling mixes them, which can brighten a weak or forbidden transition, though not one that parity forbids, and can shrink the spread between polarisations. r²SCAN+rVV10 misplaces the f levels of Np, so the transitions from or to them are unreliable.", "Spin–orbit coupling, which is left out, splits a partly filled f shell, and may change the gap and this spectrum markedly.", "The onsets share the error of HSE06's gap. We have no test on such magnets, and in our tests on four magnetic dioxides of actinides HSE06 missed the measured gap by 0.3 eV on average.", "The remaining notes are on the crystal's structure and ground state.", "A partly filled 5f shell has several states in r²SCAN, and a calculation can end in one that is up to 0.1 eV per atom above the lowest, with another gap and another ranking of the magnetic orders.", "The ground state's moments on neptunium are the spins alone, without the orbital moments that spin–orbit coupling brings. The real moments on neptunium, and their order, may be quite different, or they may vanish.", "r²SCAN puts the filled 5f levels of neptunium too high and the empty ones too low, so the real gap may be much wider than r²SCAN's.", "With spin–orbit coupling a gap in r²SCAN+rVV10 is usually too narrow, so it needn't be nearer the real one than the gap without.", "r²SCAN+rVV10 can choose the wrong magnetic order, or give one to a crystal that really has none."], "caution": "The crystal's structure or ground state is in some doubt; see the notes after the results.", "structure": {"cell": {"a": 6.597, "b": 11.482, "c": 7.794, "beta": 106.4}, "sites": [["Tl", "4g", 0, 0.1656, 0], ["Sc", "4h", 0, 0.333, 0.5], ["Np", "2c", 0, 0, 0.5], ["S", "4i", 0.2795, 0, 0.3083], ["S", "8j", 0.234, 0.1717, 0.6913]], "relaxed_in": "r²SCAN+rVV10", "starting_structure": "a calculated one from the Alexandria database"}, "values": {"refractive_index_at_long_wavelengths": 2.55, "electronic_permittivity": 6.52, "refractive_index_at_589_nm": 2.77, "refractive_index_at_589_nm_by_polarisation": {"along c": 2.72, "perpendicular to the bc plane": 2.79, "along b": 2.81}, "birefringence_at_long_wavelengths": 0.051, "birefringence_at_589_nm": 0.099, "abbe_number": null, "onset_of_direct_absorption_at_1_per_μm_eV": 2.43, "onset_above_band_gap_eV": 0.36, "onset_of_direct_absorption_at_10_per_μm_eV": 3.04, "direct_absorption_at_589_nm_per_μm": 0, "efficiency_of_an_ideal_solar_cell_0.5_μm_thick_by_direct_absorption_percent": 11.8}, "ground_state": {"method": "r²SCAN+rVV10", "program": "dft", "energy_above_hull_meV_per_atom": 22, "magnetic_order": "antiferromagnetic", "kind_of_order_is_decided_in_this_method": false}, "notes_on_the_results": {"notes": ["Every transition is moved up by 0.85 eV, which makes the least direct gap 2.18 eV, as in HSE06. The band gap in HSE06 is 2.08 eV, and without phonons nothing is absorbed between the two.", "The transition across r²SCAN+rVV10's least direct gap is forbidden or nearly so: its Kane energy 2|p|²/m is under 0.01 eV. The first transition at that point whose mean Kane energy is 1 eV or more lies 1.52 eV higher.", "Some polarisation reaches 1 per μm at 2.31 eV, and at 2.69 eV all of them do, a spread of 0.38 eV. The first polarisation lies at 42° from a and the last at 22° from c, 66° apart. In between, the strongest absorption falls back to 1.8 per μm, at 2.57 eV.", "Up to 9 eV, the mean ε₂, smoothed by 0.1 eV, has peaks of 8.9 at 4.5 eV and 10 at 5.8 eV.", "The mean index rises by 0.2127 from 656 to 486 nm, for an Abbe number of 8.3, which doesn't count, since the crystal absorbs at or near those wavelengths.", "Sunlight (AM1.5G) offers 12.9 mA/cm² above the band gap of 2.08 eV, of which a film 500 nm thick on a mirror, with no reflection at its front, absorbs 7.3 by direct transitions. With only the radiative loss of a perfect absorber with that gap, a film's efficiency would be 11.8%.", "The remaining notes are on the crystal's structure and ground state.", "The magnetic order is undecided, since the orders that were compared may have ended in different structures or states."]}, "run_times": {"this_property": ["HSE06 single point with band energies, 2 runs (22 atoms, 18 k-points, bands at 7 k-points, spin-polarised): 6.2 to 13 min each on 32 vCPUs.", "PBEsol+U single point, 2 runs (22 atoms, 6 k-points, spin-polarised): 25 s to 4.0 min each on 4 vCPUs (Intel Xeon).", "PBEsol+U search for the lowest filling of the orbitals (22 atoms, 6 k-points, spin-polarised, light settings): 5.0 min on 4 vCPUs (Intel Xeon).", "r²SCAN+rVV10 single point with independent-particle optics (22 atoms, 90 k-points, 147 empty bands, k·p interpolation between the k-points, spin-polarised): 47 min on 32 vCPUs (Intel Xeon).", "r²SCAN+rVV10 single point with independent-particle optics (22 atoms, 90 k-points, 1 k-point for the optics, 77 empty bands, spin-polarised): 4.0 min on 16 vCPUs (Intel Xeon).", "Together these used 37 vCPU-hours."]}}